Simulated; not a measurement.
{"formula": "Nb2Co3Ni3", "space_group": "Pmmm", "property": "relaxed structure and formation energy", "method": {"name": "r²SCAN", "program": "dft", "known_error": "On magnetic metals in our tests, it missed measured formation enthalpies by 0.08 eV per atom and volumes by 2% on average. Its competing phases and elements may have used any of our builds. Put on one zero, their energies agreed within 0.13 meV per atom in nine of ten, but about one magnetic run in fifty ended in another state."}, "notes": ["A learned potential took the relaxation's first steps, and DFT finished it. No distortion of lower symmetry was looked for, except any that an order of spins or orbitals brings, so the crystal may be unstable against one.", "The hull is built from a list of measured and predicted phases of these elements, in the same method. Most of those were relaxed by a learned potential and then loosely by DFT, which in a few left the potential's cell as it was.", "In our tests the cohesive energies of 22 transition metals missed by 0.4 eV per atom on average, and a compound carries its elements' errors in proportion.", "The states at the Fermi level are averaged over about 0.1 eV.", "A label such as Co1 counts that element's sites, in the structure's order.", "The formation energy is relative to bcc Nb, ferromagnetic fcc Co (lower in r²SCAN than its usual form) and ferromagnetic fcc Ni.", "Our list of phases has no other structure of this formula, so none was compared.", "r²SCAN puts the magnetic metals Cr, Fe and Co too low in energy beside many of their compounds, so one that has been made can seem unstable, most of all where that element is among its competing phases. In our tests, the formation energies of CoSb, Co₂P, Zr₂Co, HfCo₂, FeGe, FeSi and Cr₃Si lay about 0.1 to 0.2 eV per atom above measured ones, but those of Pt's alloys with Cr or Fe (CrPt₃, FePt, FePt₃ and Fe₃Pt) lay about as far below.", "r²SCAN can give a metal moments that are too large, or that the real one lacks, and can choose the wrong order."], "values": {"formation_energy_eV_per_atom": -0.12, "energy_above_hull_meV_per_atom": 52, "cohesive_energy_eV_per_atom": 5.25, "band_gap_eV": 0.0, "states_at_fermi_level_per_eV_per_atom": 0.55, "unenhanced_sommerfeld_coefficient_mJ_per_K2_per_mol_of_atoms": 1.29, "density_g_per_cm3": 9.41, "volume_Å3_per_atom": 11.88, "magnetic_order": "ferromagnetic", "kind_of_order_is_decided_in_this_method": true, "net_moment_μB_per_formula_unit": 0.73, "dimensions_of_bonding": 3, "is_polar": false, "nearest_neighbours_Å": {"Nb–Co": 2.52, "Co–Ni": 2.53, "Ni–Ni": 2.54}, "neighbours": {"Nb": "6 Co (2 at 2.52, 2 at 2.54 and 2 at 2.55 Å) and 6 Ni (2 at 2.58 and 4 at 2.59 Å) [cuboctahedron]", "Co1": "4 Nb at 2.52 Å, 4 Ni at 2.56 Å and 4 Co at 2.59 Å [cuboctahedron]", "Co2": "4 Nb at 2.55 Å and 8 Ni (4 at 2.56 and 4 at 2.59 Å) [cuboctahedron]", "Co3": "4 Ni at 2.53 Å, 4 Nb at 2.54 Å and 4 Co at 2.59 Å [cuboctahedron]", "Ni1": "4 Ni at 2.54 Å, 4 Nb at 2.58 Å and 4 Co at 2.59 Å [cuboctahedron]", "Ni2": "6 Co (2 at 2.53 and 4 at 2.56 Å), 2 Ni at 2.54 Å and 4 Nb at 2.59 Å [cuboctahedron]"}, "shortest_distances_of_other_pairs_Å": {"Nb–Nb": 3.5}, "lowest_mixture_of_other_formulas": [{"formula": "NbNi3", "space_group": "Pmmn", "share_of_atoms": 0.5, "formation_energy_eV_per_atom": -0.281, "structure_is_from": "the Materials Project"}, {"formula": "NbCo", "space_group": "Pm-3m", "share_of_atoms": 0.25, "formation_energy_eV_per_atom": -0.127, "structure_is_from": "the Materials Project"}, {"formula": "Co", "share_of_atoms": 0.25}], "energy_above_that_mixture_meV_per_atom": 52}, "structure": {"cell": {"a": 3.626, "b": 3.694, "c": 7.096}, "sites": [["Nb", "2q", 0, 0, 0.2466], ["Co", "1b", 0.5, 0, 0], ["Co", "1d", 0.5, 0, 0.5], ["Co", "1e", 0, 0.5, 0], ["Ni", "1g", 0, 0.5, 0.5], ["Ni", "2t", 0.5, 0.5, 0.2496]], "relaxed_in": "r²SCAN", "before_relaxation": {"source": "a calculated one from the Alexandria database", "space_group": "Pmmm", "cell": {"a": 3.668, "b": 3.731, "c": 7.172}, "sites": [["Nb", "2q", 0, 0, 0.2457], ["Co", "1b", 0.5, 0, 0], ["Co", "1d", 0.5, 0, 0.5], ["Co", "1e", 0, 0.5, 0], ["Ni", "1g", 0, 0.5, 0.5], ["Ni", "2t", 0.5, 0.5, 0.2493]]}}, "run_times": {"relaxation_and_ground_state": ["The learned potential PET-OMat, first guess at the structure, which DFT may not use (8 atoms): 11 s on 4 vCPUs (AMD EPYC).", "r²SCAN single point, 8 runs (8 atoms): from 11 s (448 k-points, light settings) to 29 s (448 k-points, spin-polarised, light settings) on 4 vCPUs (AMD EPYC), summing to 2.6 min.", "r²SCAN single point, 7 runs (spin-polarised): from 13 s (8 atoms, 900 k-points) to 75 s (32 atoms, 128 k-points, light settings) on 16 vCPUs (AMD EPYC), summing to 4.9 min.", "r²SCAN relaxation, 2 runs (spin-polarised, 5 steps): 16 s (8 atoms, 392 k-points) and 2.1 min (32 atoms, 108 k-points) on 16 vCPUs (AMD EPYC).", "r²SCAN single point, 8 runs (spin-polarised): from 18 s (16 atoms, 224 k-points, light settings) to 4.2 min (16 atoms, 256 k-points, light settings) on 16 vCPUs (AMD EPYC), summing to 10 min.", "r²SCAN relaxation (16 atoms, 512 k-points, spin-polarised, 4 steps): 2.8 min on 16 vCPUs (AMD EPYC).", "r²SCAN single point with band energies (8 atoms, 1,024 k-points, bands at 390 k-points, spin-polarised): 29 s on 16 vCPUs (AMD EPYC).", "Together these used 5.8 vCPU-hours."]}}